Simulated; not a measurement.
{"formula": "Rb2NaTl3Cl6", "space_group": "C2/m", "property": "band gap", "method": {"name": "HSE06, without phonons or spin–orbit coupling, but for the values that name the coupling", "program": "dft", "known_error": "In our tests on ten halides of Tl or Pb, HSE06 without spin–orbit coupling missed the measured gap by 0.3 eV on average, either way."}, "notes": ["HSE06's band edges were sought on its k-mesh, at points where the ground state's bands lie at or near their edges, and where its own levels pointed to a narrower gap. So a place that symmetry doesn't fix is usually taken from those bands, and is only rough.", "The change that spin–orbit coupling makes to the gap is from HSE06 made self-consistent with it.", "In our tests on five halides of Tl or Pb, HSE06's gap with the coupling was 0.4 to 1.0 eV narrower than the measured one.", "Coordinates of k are in the reciprocal axes of the conventional cell."], "structure": {"cell": {"a": 7.759, "b": 13.248, "c": 7.693, "beta": 109.15}, "sites": [["Rb", "4g", 0, 0.3361, 0], ["Na", "2a", 0, 0, 0], ["Tl", "2d", 0, 0.5, 0.5], ["Tl", "4h", 0, 0.1728, 0.5], ["Cl", "4i", 0.2196, 0, 0.7453], ["Cl", "8j", 0.2242, 0.1492, 0.2297]], "relaxed_in": "r²SCAN+rVV10", "starting_structure": "a calculated one from the Alexandria database"}, "values": {"band_gap_eV": 4.48, "gap_type": "indirect, but nearly direct", "valence_top_at": "near k = (0.58, 0, 0.02)", "conduction_bottom_at": "zone-boundary point k = (0, 0, 0.5)", "least_direct_gap_eV": 4.5, "least_direct_gap_at": "zone-boundary point k = (0, 0, 0.5)", "band_gap_with_spin_orbit_eV": 4.31, "least_direct_gap_with_spin_orbit_eV": 4.33}, "ground_state": {"method": "r²SCAN+rVV10", "program": "dft", "energy_above_hull_meV_per_atom": 37, "band_gap_eV": 3.87, "band_gap_with_spin_orbit_eV": 3.69, "magnetic_order": "none"}, "run_times": {"this_property": ["HSE06 single point with band energies, 2 runs (12 atoms): 20 s (18 k-points, bands at 1 k-point) and 23 s (20 k-points, bands at 5 k-points) on 16 vCPUs (Intel Xeon).", "HSE06+SOC single point with band energies (12 atoms, 18 k-points, bands at 1 k-point): 97 s on 16 vCPUs (Intel Xeon).", "Together these used 37 vCPU-minutes."]}}